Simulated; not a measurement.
{"formula": "Mn2S3", "space_group": "C2/m", "property": "magnetic ground state among collinear orders", "method": {"name": "r²SCAN", "program": "dft", "known_error": "On metals of V to Ni other than oxides and halides in our tests, it told rightly whether a magnet has a net moment or is an antiferromagnet in 82 of 96, made strong magnets' net moments 14% too large on average, and gave moments to 13 of 22 that have no magnetic order. Its competing phases and elements may have used any of our builds. Put on one zero, their energies agreed within 0.13 meV per atom in nine of ten, but about one magnetic run in fifty ended in another state."}, "notes": ["The moments are spins alone, and a site's is that within a sphere whose radius is about 0.4 of its atom's shortest bond.", "A label such as Mn1 counts that element's sites, in the structure's order.", "The polarisation is averaged over about 0.1 eV.", "Without a U, r²SCAN can turn an insulating sulfide or selenide with moments into a metal, as r²SCAN did GaV₄S₈ in our tests, though most such metals had no gap in HSE06 either.", "r²SCAN can give a metal moments that are too large, or that the real one lacks, and can choose the wrong order.", "r²SCAN's large moments on Mn made several metals' volumes over 5% too large in our tests."], "caution": "Some of these results are doubtful; see the notes after them.", "structure": {"cell": {"a": 6.095, "b": 10.513, "c": 6.179, "beta": 109.87}, "sites": [["Mn", "2a", 0, 0, 0], ["Mn", "2d", 0, 0.5, 0.5], ["Mn", "4g", 0, 0.3388, 0], ["S", "4i", 0.2643, 0, 0.7467], ["S", "8j", 0.248, 0.1604, 0.2244]], "relaxed_in": "r²SCAN", "starting_structure": "a calculated one from the Alexandria database"}, "values": {"magnetic_order": "ferromagnetic", "kind_of_order_is_decided_in_this_method": false, "net_moment_μB_per_formula_unit": 8.0, "magnetisation_T": 1.0, "site_moments_μB": {"Mn1": 3.69, "Mn2": 4.02, "Mn3": 3.71, "S2": -0.08}, "spin_polarisation_at_fermi_level_percent": 100, "whole_band_gap_of_the_insulating_spin_eV": 1.16, "list_of_orders": [{"order": "parallel spins", "energy_meV_per_magnetic_atom": 0}, {"order": "spins opposed in all of the Mn3–Mn3 pairs at 3.39 Å, half of the Mn1–Mn3 pairs at 3.49 Å, half of the Mn2–Mn3 pairs at 3.52 Å, none at 5.01 Å and none of the Mn1–Mn2 pairs at 5.02 Å", "energy_meV_per_magnetic_atom": 10.5}, {"order": "spins opposed in none of the Mn3–Mn3 pairs at 3.39 Å, all of the Mn1–Mn3 pairs at 3.49 Å, all of the Mn2–Mn3 pairs at 3.52 Å, none at 5.01 Å and none of the Mn1–Mn2 pairs at 5.02 Å", "energy_meV_per_magnetic_atom": 13.8}, {"order": "spins opposed in none of the Mn3–Mn3 pairs at 3.39 Å, none of the Mn1–Mn3 pairs at 3.49 Å, all of the Mn2–Mn3 pairs at 3.52 Å, all at 5.01 Å and all of the Mn1–Mn2 pairs at 5.02 Å", "energy_meV_per_magnetic_atom": 106}]}, "ground_state": {"method": "r²SCAN", "program": "dft", "energy_above_hull_meV_per_atom": 20}, "notes_on_the_results": {"notes": ["By their coarse meshes of k-points, the list's energies can be several meV off.", "The magnetic order is undecided, since the lowest states are too close to rank with confidence. One of them has opposed spins and no net moment, and the values are for another. The pairs that S bridges at over 140° are Mn–S–Mn at 5.02 Å (172 to 178°).", "This is the lowest state found from 17 collinear starts. The list's distances and energies, per Mn, are from rougher runs with fewer k-points, on the structure relaxed from parallel spins. With the two compared states relaxed and with the full k-points, the best other state lies 0.6 meV per Mn higher. The list leaves out further states, from +43 up.", "The best other state, which lay at +10.5 meV per Mn in the rougher runs, has relaxed into a structure that differs from the ground state's by a strain of up to 1.8% and shifts of up to 0.06 Å. A start with parallel spins that is relaxed from there reaches no clearly lower form.", "It is a half-metal, with its gap in the minority spin."]}}